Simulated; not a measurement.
{"formula": "MnFe2", "space_group": "Cmcm", "property": "orbital make-up of the electronic states", "method": {"name": "r²SCAN, with Löwdin's projections of the states", "program": "our DFT code", "known_error": "In our tests on 61 crystals, our DFT code and VASP agreed within 0.05 eV on a centre and 1 point on a share nine times in ten, but another choice of orbitals often changes a share by 10 to 60% of itself, and typically moves a centre by 0.1 eV, or by 0.3 for an early metal's d and 0.7 for a metal's p."}, "notes": ["Our DFT code projects the states on free atoms' orbitals, made orthogonal by Löwdin's method, and our own script averages over energy, so counts and shares are approximate.", "A shell's centre is the mean energy of the middle 80% of its filled states, over all its element's atoms, and its marks are the means around their 10% and 90% points. Its count includes its share of the bonds, so a formally empty shell has one too.", "Energies are from the Fermi level, and states are counted down to −12 eV. A shell may have gaps between its marks, so its centre is a mean and needn't be a level. Weight in a distant band can pull a mark far out, and the centre too.", "Densities of states are of both spins, and are converged to about 5%, except beside narrow peaks and in dips. Those at the Fermi level are averaged over about 0.1 eV, so beside a steep edge they take in its tail.", "The rest of the states lies in shells that aren't named, such as most elements' outer s, or in no orbital, as between the atoms. Most metals' empty p shells aren't projected on, so their neighbours' counts and shares take in part of that weight.", "The remaining notes are on the crystal's structure and ground state.", "r²SCAN puts the magnetic metals Cr, Fe and Co too low in energy beside many of their compounds, so one that has been made can seem unstable, most of all where that element is among its competing phases.", "r²SCAN can give a metal moments that are too large, or that the real one lacks, and can choose the wrong order.", "r²SCAN's large moments on Mn made several metals' volumes over 5% too large in our tests."], "values": {"filled_shells": {"Mn 3d": {"electrons_per_atom": 5.7, "centre_eV": -2.84, "lower_mark_eV": -4.7, "upper_mark_eV": -1.2}, "Fe 3d": {"electrons_per_atom": 6.7, "centre_eV": -3.02, "lower_mark_eV": -4.9, "upper_mark_eV": -1.1}}, "states_at_the_fermi_level_per_eV_per_atom": 0.3, "mean_states_per_eV_per_atom_in_ranges_from_the_fermi_level": {"−1.5 to 0 eV": 0.79, "−0.3 to 0 eV": 0.2, "0 to 0.3 eV": 0.69, "0 to 1.5 eV": 1.04}, "shares_at_the_fermi_level_percent": {"Fe 3d": 57, "Mn 3d": 19, "the rest": 24}, "states_at_the_fermi_level_per_eV_per_atom_of_its_element": {"Mn 3d": 0.17, "Fe 3d": 0.25}}, "structure": {"cell": {"a": 3.711, "b": 11.027, "c": 3.758}, "sites": [["Mn", "4c", 0, 0.0813, 0.25], ["Fe", "4c", 0, 0.4055, 0.25], ["Fe", "4c", 0, 0.7498, 0.25]], "relaxed_in": "r²SCAN", "starting_structure": "a calculated one from the Alexandria database"}, "ground_state": {"method": "r²SCAN", "program": "our DFT code", "energy_above_hull_meV_per_atom": 98, "magnetic_order": "antiferromagnetic"}, "notes_on_the_results": {"notes": ["Within 1.5 eV of the Fermi level the density of states, per eV and atom and averaged over about 0.1 eV, is highest (1.74) at +0.55 eV. It stays above half of that from +0.23 to +1.03 eV. Within 1.5 eV of the Fermi level it is lowest (0.20) at −0.15 eV."]}, "run_times": {"this_property": ["Our DFT code, r²SCAN single point with density of states (12 atoms, 400 k-points, 1,944-point k-mesh for the density of states, spin-polarised): 2.0 min on 16 vCPUs (AMD EPYC)."]}}